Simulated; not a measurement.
{"material": "amorphous Dy₀.₉Zr₀.₁O₁.₅₅ on InSb", "family": "amorphous insulators on silicon, germanium and other cubic channels", "design": {"channel": "InSb", "host": "Dy", "guest": "Zr", "share": 0.1, "nitrogen": 0}, "what": "one cell of amorphous Dy₀.₉Zr₀.₁O₁.₅₅", "formula": "Dy34Zr4O59", "method": "Quenched from the melt with the learned potential PET-MAD, which also gave the vibrations, and relaxed with its cell in r²SCAN (our DFT code). The gap with vibrations is from one snapshot, so its difference from the gap at rest is noisy. A gap is at Γ. It passes over one filled level for every 20 anions, and up to as many empty ones that are spread over fewer than ten atoms. The optical permittivity is from r²SCAN in VASP.", "check_against_measurements": {"summary": "This method failed its check, against internal photoemission from one group on 12 channels and photoemission from seven groups on silicon. Between channels, a change in the insulator's conduction edge over the channel's valence edge was 0.68 eV off (root mean square), where 0.5 was allowed and predicting no change gives 0.70. A change of insulator was 0.69 eV off for electrons, against 0.64, and 0.87 for holes, against 0.92. Without silica, both were about twice as far off as predicting no change. Against internal photoemission, the conduction edges of insulators other than silica lay 0.5 eV too low on silicon, on average, and 0.5 eV too high on germanium. Barriers for holes were 0.7 eV too high on average, and Al₂O₃'s and HfO₂'s on silicon 0.9 to 2.3 eV too high. Nine of the alloy channels weren't compared, SiGe among them. The channel's gap, which the barrier for electrons subtracts, is unchecked, as are the density, the permittivity and the bonds.", "properties": {}}, "known_limit": "Where our DFT code holds a lanthanide's 4f shell in the core, it uses pslibrary's PAW files with an added f projector. That projector was set by agreement with VASP, so a repeat in VASP isn't wholly independent.", "caveats": ["The learned potential treated Dy as Y. DFT has Dy with its 4f shell in the core, so the edges leave out any 4f levels.", "By our own rule, a cell is partly crystallised if its cations' strongest Bragg peak is over half a perfect crystal's. Glassy ones have 0.15 to 0.4 of it, and some lie between.", "The hybrid's gaps of these glasses can miss those of real films by about 2 eV either way. Silica's is 9.9 eV against a measured 8.9 (Afanas'ev and Stesmans, 2000)."], "quench_ps": 13.8, "partly_crystallised": false, "density_g_cm3": 7.966, "optical_permittivity_zz": 3.88, "gap_ev": {"r2scan": 4.157, "hse06": 5.163, "dielectric_dependent_pbe0": 5.973, "dielectric_dependent_pbe0_with_vibrations": 5.645}, "cations": {"Dy": {"anions_around": 6.147, "median_bond_angstrom": 2.283}, "Zr": {"anions_around": 6.0, "median_bond_angstrom": 2.13}}, "largest_force_left_ev_angstrom": 0.057, "structure_from_learned_potential": {"lattice_angstrom": [[11.285, 0.0, 0.0], [0.0, 11.285, 0.0], [0.0, 0.0, 11.285]], "sites_fractional": [["O", 0.886, 0.3517, 0.5846], ["O", 0.8742, 0.5437, 0.7234], ["O", 0.9687, 0.7184, 0.9502], ["O", 0.1003, 0.2284, 0.1067], ["Dy", 0.5426, 0.6915, 0.3724], ["Zr", 0.7522, 0.3322, 0.9384], ["O", 0.1961, 0.3526, 0.8106], ["Dy", 0.2557, 0.2257, 0.285], ["Dy", 0.8999, 0.6443, 0.3971], ["O", 0.1612, 0.5949, 0.7651], ["O", 0.081, 0.4964, 0.0719], ["Dy", 0.7263, 0.9515, 0.5093], ["O", 0.6036, 0.3248, 0.5352], ["O", 0.9039, 0.02, 0.1604], ["O", 0.3563, 0.3013, 0.1284], ["Dy", 0.7276, 0.4688, 0.6063], ["Zr", 0.296, 0.4785, 0.6996], ["O", 0.1418, 0.8835, 0.4586], ["Dy", 0.9557, 0.1363, 0.997], ["Dy", 0.249, 0.6674, 0.9269], ["O", 0.6826, 0.0727, 0.6561], ["O", 0.8135, 0.3386, 0.1186], ["Dy", 0.0176, 0.0274, 0.3355], ["O", 0.4474, 0.992, 0.1004], ["Dy", 0.5116, 0.7361, 0.6735], ["Dy", 0.2446, 0.9856, 0.0489], ["Dy", 0.8004, 0.6622, 0.8369], ["O", 0.0911, 0.6497, 0.2967], ["Dy", 0.7809, 0.8683, 0.1947], ["O", 0.8773, 0.4896, 0.2893], ["O", 0.3544, 0.6381, 0.2898], ["Zr", 0.9799, 0.863, 0.5684], ["O", 0.3355, 0.8453, 0.9376], ["Dy", 0.7341, 0.5229, 0.1605], ["Dy", 0.4031, 0.9726, 0.8023], ["Dy", 0.9895, 0.8852, 0.8507], ["Dy", 0.4189, 0.4974, 0.1666], ["O", 0.5787, 0.1911, 0.2181], ["Dy", 0.2292, 0.7997, 0.29], ["O", 0.3876, 0.6266, 0.7895], ["O", 0.1565, 0.1337, 0.4321], ["Dy", 0.9892, 0.3653, 0.2039], ["Dy", 0.5086, 0.0, 0.283], ["Dy", 0.4911, 0.1859, 0.0336], ["Dy", 0.0172, 0.4222, 0.7324], ["O", 0.1046, 0.885, 0.7021], ["O", 0.8575, 0.6926, 0.1854], ["O", 0.5814, 0.4869, 0.2716], ["O", 0.75, 0.5167, 0.96], ["O", 0.3361, 0.5987, 0.557], ["O", 0.1629, 0.425, 0.5773], ["O", 0.1675, 0.768, 0.0955], ["O", 0.101, 0.0277, 0.9224], ["O", 0.9148, 0.0356, 0.536], ["O", 0.7148, 0.604, 0.4613], ["Dy", 0.2272, 0.518, 0.4047], ["Dy", 0.0375, 0.2777, 0.4859], ["O", 0.7019, 0.0121, 0.3273], ["O", 0.3277, 0.5083, 0.992], ["Dy", 0.5392, 0.2244, 0.6897], ["O", 0.5747, 0.3558, 0.9908], ["O", 0.0297, 0.6905, 0.5435], ["O", 0.4076, 0.1375, 0.3871], ["O", 0.1271, 0.3672, 0.3358], ["Zr", 0.0259, 0.6573, 0.1185], ["O", 0.7039, 0.3084, 0.7648], ["O", 0.8579, 0.8303, 0.7059], ["O", 0.8799, 0.8456, 0.4014], ["O", 0.7396, 0.1512, 0.0039], ["O", 0.9297, 0.2073, 0.3244], ["O", 0.3861, 0.8792, 0.3732], ["O", 0.1865, 0.9936, 0.2305], ["O", 0.6347, 0.5991, 0.7425], ["O", 0.5587, 0.8552, 0.8201], ["O", 0.536, 0.1069, 0.855], ["O", 0.8814, 0.0455, 0.8355], ["Dy", 0.2998, 0.0078, 0.5002], ["Dy", 0.8546, 0.1778, 0.6867], ["O", 0.5899, 0.8163, 0.515], ["O", 0.7158, 0.8663, 0.0077], ["O", 0.3085, 0.1419, 0.9397], ["Dy", 0.5253, 0.5117, 0.885], ["O", 0.047, 0.2121, 0.6723], ["Dy", 0.5285, 0.8119, 0.0318], ["Dy", 0.2176, 0.3457, 0.0021], ["Dy", 0.7683, 0.1652, 0.2112], ["Dy", 0.6957, 0.9998, 0.8601], ["O", 0.4392, 0.3866, 0.7467], ["O", 0.5351, 0.6219, 0.0518], ["O", 0.5947, 0.8077, 0.228], ["O", 0.3581, 0.3918, 0.3458], ["Dy", 0.5275, 0.3117, 0.3655], ["O", 0.9263, 0.2959, 0.8773], ["O", 0.3556, 0.8623, 0.6467], ["Dy", 0.1921, 0.1598, 0.7752], ["Dy", 0.2078, 0.7355, 0.6256], ["O", 0.348, 0.1136, 0.6686]]}, "structure_after_r2scan": {"lattice_angstrom": [[11.388, -0.188, -0.199], [-0.188, 11.187, 0.309], [-0.199, 0.309, 11.197]], "sites_fractional": [["O", 0.8863, 0.3578, 0.5699], ["O", 0.8668, 0.5256, 0.7328], ["O", 0.9586, 0.7154, 0.9506], ["O", 0.1088, 0.2257, 0.1123], ["Dy", 0.5483, 0.6764, 0.3756], ["Zr", 0.759, 0.3372, 0.9358], ["O", 0.2018, 0.3481, 0.8055], ["Dy", 0.251, 0.2247, 0.2832], ["Dy", 0.9102, 0.648, 0.3902], ["O", 0.1553, 0.586, 0.7642], ["O", 0.1026, 0.5138, 0.064], ["Dy", 0.7282, 0.9414, 0.522], ["O", 0.6032, 0.3214, 0.5348], ["O", 0.9029, 0.0266, 0.1657], ["O", 0.365, 0.2991, 0.1324], ["Dy", 0.7288, 0.4637, 0.6006], ["Zr", 0.2974, 0.4796, 0.6988], ["O", 0.141, 0.8808, 0.4641], ["Dy", 0.9586, 0.1329, 0.9961], ["Dy", 0.235, 0.6542, 0.9328], ["O", 0.6749, 0.0648, 0.6535], ["O", 0.7995, 0.3509, 0.1273], ["Dy", 0.0171, 0.0302, 0.3355], ["O", 0.4376, 0.9848, 0.109], ["Dy", 0.5013, 0.7369, 0.6729], ["Dy", 0.2413, 0.9783, 0.0527], ["Dy", 0.8002, 0.6581, 0.8226], ["O", 0.1012, 0.6557, 0.3118], ["Dy", 0.7744, 0.876, 0.2072], ["O", 0.9201, 0.5203, 0.2422], ["O", 0.3593, 0.6414, 0.2799], ["Zr", 0.9812, 0.8626, 0.5686], ["O", 0.3292, 0.8358, 0.9444], ["Dy", 0.733, 0.5342, 0.1553], ["Dy", 0.3989, 0.9633, 0.8061], ["Dy", 0.987, 0.8869, 0.8506], ["Dy", 0.4191, 0.4988, 0.1704], ["O", 0.5791, 0.1842, 0.2169], ["Dy", 0.2311, 0.8052, 0.295], ["O", 0.3786, 0.6257, 0.7895], ["O", 0.155, 0.1365, 0.4394], ["Dy", 0.9937, 0.3648, 0.1816], ["Dy", 0.5079, 0.9947, 0.2918], ["Dy", 0.4862, 0.1829, 0.0357], ["Dy", 0.0199, 0.4204, 0.7301], ["O", 0.1052, 0.8792, 0.7086], ["O", 0.8567, 0.7135, 0.1847], ["O", 0.5854, 0.4785, 0.2694], ["O", 0.7389, 0.5217, 0.9576], ["O", 0.335, 0.6085, 0.5529], ["O", 0.1618, 0.4286, 0.5706], ["O", 0.1569, 0.7807, 0.0995], ["O", 0.1001, 0.03, 0.9203], ["O", 0.9146, 0.038, 0.5351], ["O", 0.7292, 0.5941, 0.4407], ["Dy", 0.2336, 0.5173, 0.3975], ["Dy", 0.0395, 0.2812, 0.4819], ["O", 0.7015, 0.0114, 0.3384], ["O", 0.3375, 0.5032, 0.9882], ["Dy", 0.5351, 0.2275, 0.6965], ["O", 0.5779, 0.3416, 0.9627], ["O", 0.0147, 0.6885, 0.5552], ["O", 0.4063, 0.1342, 0.3844], ["O", 0.1278, 0.3695, 0.3247], ["Zr", 0.0201, 0.657, 0.1253], ["O", 0.7172, 0.295, 0.7608], ["O", 0.8548, 0.8314, 0.6996], ["O", 0.8871, 0.8486, 0.3991], ["O", 0.7529, 0.1571, 0.0049], ["O", 0.9324, 0.2139, 0.3186], ["O", 0.3827, 0.88, 0.3886], ["O", 0.1863, 0.0, 0.2357], ["O", 0.6306, 0.5973, 0.7314], ["O", 0.5537, 0.8517, 0.8237], ["O", 0.5312, 0.101, 0.8616], ["O", 0.8779, 0.0474, 0.8344], ["Dy", 0.2993, 0.0096, 0.5032], ["Dy", 0.8471, 0.174, 0.6712], ["O", 0.5954, 0.7988, 0.5144], ["O", 0.6988, 0.8853, 0.0245], ["O", 0.305, 0.1472, 0.9434], ["Dy", 0.527, 0.515, 0.8879], ["O", 0.0381, 0.2188, 0.6807], ["Dy", 0.5222, 0.8103, 0.0417], ["Dy", 0.2257, 0.3381, 0.9985], ["Dy", 0.7677, 0.1677, 0.2099], ["Dy", 0.691, 0.0047, 0.8656], ["O", 0.4421, 0.3909, 0.7383], ["O", 0.547, 0.6182, 0.0576], ["O", 0.589, 0.8063, 0.237], ["O", 0.3612, 0.3899, 0.3476], ["Dy", 0.5266, 0.3013, 0.3618], ["O", 0.9405, 0.3142, 0.9075], ["O", 0.3512, 0.8635, 0.6491], ["Dy", 0.1929, 0.1569, 0.7727], ["Dy", 0.202, 0.733, 0.6227], ["O", 0.3472, 0.1144, 0.6712]]}, "run_times": ["r²SCAN and HSE06 on the channel's crystal in our DFT code (8 atoms): 59 s on 16 vCPUs (AMD EPYC).", "melt, quench and vibrations of the glass with PET-MAD, 6 runs (97 atoms): 783 to 2,592 s each on 4 vCPUs (AMD EPYC, Intel Xeon).", "r²SCAN relaxation of the glass in our DFT code, 6 runs (97 atoms): 137 to 662 s each on 16 vCPUs (AMD EPYC, Intel Xeon).", "levels of the glass in our DFT code, once with HSE06 and twice with dielectric-dependent PBE0, 6 runs (97 atoms): 318 to 1,573 s each on 16 vCPUs (Intel Xeon).", "melt and quench of the insulator on the channel with PET-MAD, 10 runs (271 atoms): 553 to 1,499 s each on 16 vCPUs (AMD EPYC, Intel Xeon).", "r²SCAN relaxation of the stack in our DFT code, 10 runs (271 atoms): 380 to 994 s each on 16 vCPUs (Intel Xeon)."]}